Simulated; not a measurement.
{"formula": "Rb2TaOCl5", "space_group": "I4mm", "property": "effective masses", "method": {"name": "r²SCAN+rVV10 without spin–orbit coupling or phonons, as the bare bands' conductivity masses, averaged over each edge's carriers at 300 K", "program": "The DFT code and BoltzTraP2 26.3.1", "known_error": "In our tests against HSE06 with spin–orbit coupling, r²SCAN's mean masses were 8% off for the electrons of 12 semiconductors and 13% off for the holes of nine, which were mostly too light."}, "notes": ["A carrier's mass is the harmonic mean over directions.", "The distance to the next band is the least at one k-point, among the states within 0.1 eV of the edge.", "Spin–orbit coupling on its heavy atoms can change the masses markedly.", "Values are capped at 50 mₑ. A heavier mass is only rough, and the interpolation's noise can make it far too light.", "Coordinates of k are in the reciprocal axes of the conventional cell.", "The remaining notes are on the crystal's structure and ground state.", "The gap of a halide in r²SCAN+rVV10 is typically 25 to 35% too narrow, by our tests."], "values": {"electron_mass_mₑ": 1.6, "electron_masses_by_direction_mₑ": {"in the ab plane": 1.1, "along c": "over 50"}, "electron_density_of_states_mass_mₑ": 3.4, "effective_density_of_conduction_states_at_300_K_per_cm3": 1.6e+20, "conduction_bottom_at": "zone-boundary point k = (0, 0, 1)", "distance_to_the_next_conduction_band_eV": 1.52, "hole_mass_mₑ": 2.4, "hole_masses_by_direction_mₑ": {"in the ab plane": 3.8, "along c": 1.4}, "hole_density_of_states_mass_mₑ": 4.6, "effective_density_of_valence_states_at_300_K_per_cm3": 2.5e+20, "valence_top_at": "Γ", "distance_to_the_next_valence_band_eV": 0.0}, "structure": {"cell": {"a": 6.842, "c": 10.134}, "sites": [["Rb", "4b", 0, 0.5, 0], ["Ta", "2a", 0, 0, 0.2287], ["O", "2a", 0, 0, 0.0568], ["Cl", "2a", 0, 0, 0.4873], ["Cl", "8c", 0.247, 0.247, 0.252]], "relaxed_in": "r²SCAN+rVV10", "starting_structure": "a calculated one from the Alexandria database"}, "ground_state": {"method": "r²SCAN+rVV10", "program": "dft", "energy_above_hull_meV_per_atom": 23, "magnetic_order": "none"}, "notes_on_the_results": {"notes": ["Electrons, whose edge lies at the zone-boundary point k = (0, 0, 1): 1.10 mₑ in the ab plane and 140 along c, with a harmonic mean of 1.64. Their density-of-states mass, with all bands and valleys, is 3.39 mₑ. At the edge's own wavevector, the next band lies 1.99 eV higher. Among the states within 0.1 eV of the edge, that vertical distance falls to about 1.52 eV.", "Two bands meet at the valence top, to within 5 meV."]}, "run_times": {"this_property": ["r²SCAN+rVV10 single point with band energies (9 atoms, 75 k-points, bands at 30 k-points): 23 s on 4 vCPUs (Intel Xeon).", "r²SCAN+rVV10 single point with band energies, 4 runs (9 atoms, 75 k-points): from 12 s to 22 s (both of those: bands at 320 k-points) on 16 vCPUs (Intel Xeon), summing to 69 s.", "BoltzTraP2, band interpolation and Boltzmann transport (9 atoms, 5 bands, 410 irreducible k-points): 4 s on 4 vCPUs (AMD EPYC).", "Together these used 20 vCPU-minutes."]}}